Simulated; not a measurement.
{"formula": "Y2Se3", "space_group": "Fddd", "property": "point defect", "of": {"defect": "Mg on Y's site", "site": ["Y", "16g", 0.125, 0.125, 0.0409]}, "method": {"name": "r²SCAN+rVV10 supercell at one k-point, searched from several starting structures in PBEsol, corrected for its size, and set against HSE06's band edges", "program": "VASP 6.6.1, with our DFT code for the band edges and the permittivity, and pydefect 0.10.1 for the correction", "known_error": "Twenty-four acceptors' levels were 0.26 eV from measured ones on average, and mostly too deep, and localised holes were up to 0.8 eV too deep; formation energies were 0.5 eV off for Schottky and Frenkel pairs, nearly all in halides, and a like calculation of neutral oxygen vacancies was 0.8 eV off."}, "notes": ["Only the nearest neighbours are listed, so longer bonds may be left out.", "The remaining notes are on the crystal's structure and ground state.", "The gap in r²SCAN+rVV10 is typically 20 to 30% too narrow, by our tests."], "caution": "Some of these results are doubtful; see the notes after them.", "values": {"host_band_gap_eV": 2.07, "stable_charges": [0, -1], "further_charges_may_be_stable": true, "transition_levels": [{"charges": "0/-1", "above_valence_band_eV": 0.39, "below_conduction_band_eV": 1.69, "kind": "hole localised at the defect"}], "formation_energy_with_fermi_level_at_valence_band_top_eV": {"+1": 1.48, "0": 1.26, "-1": 1.64}, "formation_energy_with_fermi_level_in_mid_gap_eV": 0.61, "growth_for_these_energies": {"favours_the_defect": "most", "chemical_potentials_from_elements_at_0_K_eV": {"Mg": -2.71, "Y": -5.13}, "in_equilibrium_with": ["solid Y₈Se₁₅ (structure by analogy)", "solid MgSe from the Materials Project"]}, "unpaired_electrons": {"0": 1, "-1": 0}, "capture_of_a_carrier": {"charge_before": 0, "captures": "electron", "zero_phonon_line_eV": 1.69, "relaxation_energy_eV": 0.73, "mean_phonon_energy_meV": 20, "huang_rhys_factor": 37.3, "classical_barrier_to_nonradiative_capture_eV": 0.32, "emission_peak_if_radiative_eV": 0.96, "emission_width_at_300_K_eV": 0.47}}, "structure": {"origin_choice": 2, "cell": {"a": 8.176, "b": 11.46, "c": 24.404}, "sites": [["Y", "16g", 0.125, 0.125, 0.0409], ["Y", "16g", 0.125, 0.125, 0.3779], ["Se", "16e", 0.368, 0.125, 0.125], ["Se", "32h", 0.1178, 0.3729, 0.2063]], "relaxed_in": "r²SCAN+rVV10", "starting_structure": "a calculated one from the Materials Project"}, "ground_state": {"method": "r²SCAN+rVV10", "program": "our DFT code", "energy_above_hull_meV_per_atom": 0, "magnetic_order": "none"}, "notes_on_the_results": {"notes": ["Charges from +1 to −1 were calculated, in a supercell of 60 atoms whose images lie 11.5 Å apart. There, at one mean-value k-point, away from Γ, VASP relaxed ten defect structures with PBEsol, and then, with r²SCAN+rVV10, the best at each charge that the defect held. A relaxation stops, often at its first step in the second functional, once it is predicted to gain under 4 meV more in the first or 8 meV in the second, and that gain is counted. One that runs out of steps may have up to 50 meV left. The size correction (after Kumagai and Oba) uses a static permittivity of 14.3 to 15.1 by axis. Of two sites it is on the one that is lowest at a charge of −1, by 0.01 eV in PBEsol. Its other charges were started only there, and on another site its levels may differ.", "Aligned by the mean electrostatic potential, HSE06's valence-band top lies 0.26 eV below r²SCAN+rVV10's, and its conduction-band bottom 0.16 eV above r²SCAN+rVV10's, whose gap is 1.65 eV with the supercell's settings. Unless it is said below, a deep level stays put while those edges move, so its depth changes by that edge's shift.", "At the level (0/−1) the hole is localised on a pair of Se that were 3.98 Å apart. Its energy is taken from the orbital that it empties, in the distorted cell with that orbital filled, since r²SCAN would spread it out, and moves with the valence-band top from r²SCAN to HSE06. It isn't known whether the defect can turn positive, since no starting structure put a second hole into the first one's distortion.", "At a charge of −1, it has 6 Se at 2.74 to 2.93 Å, where Y had 6 Se at 2.85 Å. At a charge of 0 the defect has the localised hole. It is shared by two Se, which close from 3.98 to 3.43 Å and hold 38% of its orbital each.", "At a charge of +1 it or the atoms near it can rearrange, but the best such structure that was found misses being stable by 0.22 eV where it comes nearest: it has 5 Se at 2.55 to 2.92 Å, where Y had 6 Se at 2.85 Å (of which 1 Se is now 3.24 Å away), and lies 0.6 Å off the site, and 2 Se atoms have moved 0.7 to 0.9 Å towards the defect's site, and two Se have formed a bond of 2.47 Å.", "At a charge of 0 the defect can capture an electron from the conduction-band bottom, which frees 1.69 eV. The atoms then move, by 4.7 amu^½ Å in mass-weighted distance, and give 0.73 eV to phonons, so the emission peaks at 0.96 eV. Of that relaxation, 0.16 eV is the correction for the cell's size, mostly for the ions' polarisation beyond it. The motion and its forces are only those within the cell. By the forces that set off that motion, the phonons' mean energy is 20 meV, and so the Huang–Rhys factor is 37. That makes the band 0.28 eV wide at half its height in the cold, and 0.47 eV at 300 K. The two states' parabolas cross 0.32 eV up, which is the classical barrier to capture without light. Any error in HSE06's gap passes into these energies. Stiff modes rule the phonons' mean energy, so the Huang–Rhys factor is a lower bound. In our tests in GaN, this method's emission peaks were 0.15 to 0.9 eV too low.", "With the Fermi level less than 0.43 eV below the conduction-band bottom its energy is below zero, so it would form until it had pushed the Fermi level back."]}, "run_times": {"this_property": ["Our DFT code, r²SCAN single point (20 atoms, 25 k-points): 19 s on 4 vCPUs (AMD EPYC).", "Our DFT code, r²SCAN single point (20 atoms, 96 k-points): 13 s on 16 vCPUs (AMD EPYC).", "Our DFT code, r²SCAN single point with band energies (20 atoms, 25 k-points, bands at 33 k-points): 14 s on 16 vCPUs (AMD EPYC).", "Our DFT code, r²SCAN single point with band energies (20 atoms, 25 k-points, bands at 8 k-points): 22 s on 4 vCPUs (AMD EPYC).", "Our DFT code, HSE06 single point with band energies (20 atoms, 25 k-points, bands at 1 k-point): 2.8 min on 32 vCPUs (AMD EPYC).", "Our DFT code, r²SCAN single point with band energies (20 atoms, 32 k-points, bands at 4 k-points): 20 s on 4 vCPUs (AMD EPYC).", "Our DFT code, r²SCAN DFPT Γ-point phonons, permittivity and Born charges with their ground state (20 atoms, 32 k-points, further k-points of its own for the field's response): 2.4 min on 16 vCPUs (AMD EPYC).", "pydefect, finite-size charge corrections, 16 runs: 2 to 4 s each on 4 vCPUs (AMD EPYC), summing to 47 s.", "Its runs, timed or not, include those on the perfect crystal, and any on an element, but not those behind its hull of competing phases."]}}